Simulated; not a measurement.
{"formula": "AgAsS", "space_group": "Pnma", "property": "infrared spectrum", "method": {"name": "r²SCAN, from the harmonic vibrations at Γ and the Born charges", "program": "dft", "known_error": "In our tests of r²SCAN on 200 measured infrared and Raman lines of 41 crystals, half of the frequencies were within 1.6% and nine in ten within 7%, soft ones worst, but no intensity was compared with a measurement."}, "notes": ["By symmetry, the optical modes are 6Ag + 3B1g + 6B2g + 3B3g, seen in Raman spectra alone; 5B1u + 2B2u + 5B3u, seen in infrared spectra alone; and 3Au, seen in neither.", "Only a few kinds of bond are examined in naming a mode's motion, so it may also stretch others.", "The lines are at their harmonic, transverse frequencies. Stability away from Γ wasn't calculated. Intensities are areas, averaged over directions and for a mole of the formula as it's written. A relative one has the largest as 100, and is null where symmetry forbids the line. Brackets give the direction of the field that is absorbed. Only the main shares of the kinetic energy are given.", "The remaining notes are on the crystal's structure and ground state.", "r²SCAN puts Cu's and Ag's filled d levels too high, so such a compound's gap is typically 0.6 to 1.1 eV too narrow, and can close."], "caution": "Some of these results are doubtful; see the notes after them.", "structure": {"cell": {"a": 12.029, "b": 3.863, "c": 6.048}, "sites": [["Ag", "4c", 0.1651, 0.25, 0.066], ["As", "4c", 0.0105, 0.25, 0.3648], ["S", "4c", 0.3431, 0.25, 0.2902]], "relaxed_in": "r²SCAN", "starting_structure": "a calculated one from the Materials Project"}, "values": {"infrared_active_lines": 12, "strongest_line_cm-1": null}, "ground_state": {"method": "r²SCAN", "program": "dft", "energy_above_hull_meV_per_atom": 17, "magnetic_order": "none"}, "notes_on_the_results": {"notes": ["In r²SCAN the least direct gap is only 0.21 eV, under our limit of 0.3 eV, below which the response to a field may not be converged. So the spectrum's numbers are only as calculated, and none but the number of lines counts as a value.", "The Born charges, as means over directions and each element's atoms, are 1.14 for Ag, 0.47 for As and −1.61 for S. A line's dipole needn't follow from the mean Born charges, since their principal values run from −0.13 to 1.46 for As and from −2.50 to −1.01 for S.", "The lowest frequency is too near zero to tell whether the crystal would distort, since for such a vibration a real one under 20 cm⁻¹ can't be told from an imaginary one.", "The highest longitudinal wave lies at 400 cm⁻¹."]}, "run_times": {"this_property": ["r²SCAN DFPT Γ-point phonons, permittivity and Born charges with their ground state (12 atoms, 140 k-points, 945-point k-mesh for the density and further k-points of its own for the field's response): 4.0 min on 16 vCPUs (AMD EPYC)."]}}